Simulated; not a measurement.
{"formula": "C10H14CuIS2", "space_group": "C2/m", "property": "Seebeck coefficient against doping and temperature", "of": {"carriers": "electrons"}, "method": {"name": "Boltzmann equation at a constant relaxation time, on HSE06's bands with spin–orbit coupling, as our own script fitted them to its levels and r²SCAN's", "program": "The DFT code and BoltzTraP2 26.3.1", "known_error": "In our only tests with gaps over 1 eV in r²SCAN, on three oxides and TiCoSb, whose gaps reach 2.2 eV, it fell short of all 14 measured coefficients, typically by a third. Our checks add no k-points between the lines that a note describes, so a value can occasionally be off by several times what they show, above all where many bands cross near an edge, as in a supercell."}, "notes": ["Each mass is that of one parabolic band with as many electrons and the same conductivity or Seebeck coefficient.", "While one sign of carrier conducts, the coefficient depends on how the relaxation time changes with energy, and not on its length. The second set of values has scattering in proportion to the density of states, which in doped crystals missed measurements by more, nearly always falling short, and sometimes had the wrong sign.", "The highest power factor is sought among the dopings of 10¹⁷ to 10²¹ per cm³ that give the coefficient the carriers' own sign, and leave the Fermi level within 0.5 eV of the gap.", "Doping only moves the Fermi level in the static crystal's bands, which is crude at 10²¹ per cm³. Phonon drag and polarons are left out, and whether the crystal can be so doped or so heated isn't calculated.", "The remaining notes are on the crystal's structure and ground state.", "r²SCAN binds monovalent Cu in halides too weakly against divalent Cu and the metal, by 0.3 to 0.5 eV for each Cu atom in our tests against measurement. So it makes the real CuCl, CuBr and CuI unstable, and halides with less Cu too stable.", "r²SCAN+rVV10 puts Cu's and Ag's filled d levels too high, so such a compound's gap is typically 0.6 to 1.1 eV too narrow, and can close."], "caution": "Some of these results are doubtful; see the notes after them.", "structure": {"cell": {"a": 8.584, "b": 21.054, "c": 7.306, "beta": 107.28}, "sites": [["Cu", "4g", 0, 0.0632, 0], ["C", "8j", 0.1523, 0.2532, 0.811], ["C", "8j", 0.1682, 0.3687, 0.3705], ["C", "8j", 0.1731, 0.1955, 0.9089], ["C", "8j", 0.2289, 0.3077, 0.9015], ["C", "8j", 0.2392, 0.0877, 0.724], ["H", "8j", 0.0742, 0.3963, 0.4075], ["H", "8j", 0.0767, 0.255, 0.663], ["H", "8j", 0.1085, 0.3307, 0.2734], ["H", "8j", 0.182, 0.4346, 0.1463], ["H", "8j", 0.1773, 0.0502, 0.6256], ["H", "8j", 0.213, 0.3528, 0.826], ["H", "8j", 0.2489, 0.3477, 0.501], ["S", "8j", 0.0717, 0.1271, 0.7863], ["I", "4i", 0.2539, 0, 0.2163]], "relaxed_in": "r²SCAN+rVV10", "starting_structure": "a measured one from the Crystallography Open Database"}, "values": {"net_doping_per_cm3": [1e+18, 1e+19, 1e+20, 1e+21], "seebeck_coefficient_microvolt_per_K": {"300 K": [-643, -445, -250, -76], "600 K": [-705, -506, -308, -108], "900 K": [-726, -527, -328, -122]}, "seebeck_coefficient_with_scattering_by_density_of_states_microvolt_per_K": {"300 K": [-584, -386, -196, -34], "600 K": [-664, -466, -268, -74], "900 K": [-697, -499, -300, -97]}, "seebeck_coefficient_by_axis_microvolt_per_K": {"best conducting": {"300 K": [-658, -460, -266, -88], "600 K": [-715, -517, -318, -115], "900 K": [-732, -534, -334, -127]}, "second": {"300 K": [-628, -430, -234, null], "600 K": [-689, -491, -293, -95], "900 K": [-715, -516, -317, -112]}, "third": {"300 K": [-612, -416, -238, -123], "600 K": [-723, -524, -328, -132], "900 K": [-746, -548, -349, -145]}}, "conductivity_over_relaxation_time_1e18_per_ohm_m_s": {"300 K": [0.0092, 0.091, 0.88, 6.3], "600 K": [0.0058, 0.058, 0.57, 4.4], "900 K": [0.004, 0.04, 0.39, 3.2]}, "conductivity_over_relaxation_time_by_axis_1e18_per_ohm_m_s": {"best conducting": {"300 K": [0.014, 0.14, 1.4, 11], "600 K": [0.01, 0.099, 0.97, 8.0], "900 K": [0.0072, 0.071, 0.7, 5.8]}, "second": {"300 K": [0.013, 0.13, 1.2, null], "600 K": [0.0072, 0.072, 0.69, 4.9], "900 K": [0.0047, 0.047, 0.46, 3.5]}, "third": {"300 K": [0.00055, 0.0054, 0.046, 0.39], "600 K": [0.00035, 0.0035, 0.035, 0.3], "900 K": [0.00027, 0.0027, 0.026, 0.23]}}, "fermi_level_above_the_conduction_band_bottom_eV": {"300 K": [-0.13, -0.07, -0.01, 0.08], "600 K": [-0.33, -0.21, -0.09, 0.06], "900 K": [-0.54, -0.36, -0.18, 0.02]}, "conductivity_mass_in_electron_masses": {"300 K": [3.1, 3.1, 3.2, 4.5], "600 K": [4.8, 4.8, 5.0, 6.4], "900 K": [7.0, 7.0, 7.1, 8.9]}, "seebeck_mass_in_electron_masses": {"300 K": [3.2, 3.2, 3.2, 2.6], "600 K": [2.6, 2.6, 2.5, 2.0], "900 K": [2.0, 2.0, 2.0, 1.5]}, "highest_power_factor_over_relaxation_time_1e10_W_per_m_K2_s": {"300 K": 6.5, "600 K": 7.4, "900 K": 6.3}, "doping_at_that_power_factor_per_cm3": {"300 K": 3e+20, "600 K": 4e+20, "900 K": 4e+20}, "seebeck_coefficient_at_that_power_factor_microvolt_per_K": {"300 K": -174, "600 K": -192, "900 K": -200}, "gap_of_these_bands_eV": 3.17}, "ground_state": {"method": "r²SCAN+rVV10", "program": "dft", "energy_above_hull_meV_per_atom": 94, "magnetic_order": "none"}, "notes_on_the_results": {"notes": ["The bands are r²SCAN's, corrected by a fit to HSE06's own levels at 29 k-points. Near the edges the fit misses a point that is left out of it by about 4 meV, on average.", "The bands have a gap of 3.17 eV.", "Within 0.3 eV of their bottom, the conduction bands have minima at the zone-boundary point k = (0, 1, 0) (one valley) and at Γ (one valley, 0.08 eV higher). Here k is in the reciprocal axes of the conventional cell. Valleys with a barrier of under 15 meV between them count as one. Where two bands cross, the interpolation can make the crossing look like a valley.", "The sums count the calculated bands' states within 1.2 eV of the band edges, with BoltzTraP2's limit on the Fermi function's argument (fd._FD_XMAX) set to 60. For the second set, our script finds the mean squared velocity at each energy in bins of 0.005 meV, on up to eight randomly shifted k-meshes.", "BoltzTraP2 interpolated the bands from 224 k-points that symmetry leaves distinct, and misses further points near the edges by about 1 meV. The crystal's lattice planes lie up to 10.5 Å apart, so each k-point near a band edge was put on a line of 12 across the zone, at right angles to those planes. As a check, the sums were repeated with lines of half as many, and with a Fourier series that is smoother from one line to the next, each time with other random shifts. That changes the given tables of Seebeck coefficients and conductivities by 5% or less, with a coefficient's size taken as at least 86 μV/K and at most 500. Any that it changes by over 5%, or doesn't give, is null, as is an axis's coefficient wherever its conductivity is. So is any mass or power factor that rests on one, or itself changes by over 10%, or whose best doping isn't settled.", "The values without an axis are for grains of all orientations side by side. In so low a symmetry the axes are the conductivity's principal ones, which are found anew at each doping and temperature. It can conduct under 5% as well along the third as it does at best, so the coefficient there is of little use.", "The remaining notes are on the crystal's structure and ground state.", "Its volume ends 8% smaller than in the measured structure from which it began. The calculation leaves out thermal and zero-point expansion."]}, "run_times": {"this_property": ["r²SCAN single point, 2 runs (56 atoms): 9 s (20 k-points) and 18 s (75 k-points) on 16 vCPUs (AMD EPYC).", "r²SCAN single point with band energies, 2 runs (56 atoms, 20 k-points): 14 s (bands at 27 k-points) and 22 s (bands at 59 k-points) on 16 vCPUs (AMD EPYC).", "r²SCAN+SOC single point with band energies, 4 runs (56 atoms, 20 k-points): from 33 s (bands at 4 k-points) to 93 s (bands at 40 k-points) on 16 vCPUs (Intel Xeon), summing to 4.5 min.", "Gaussian-process model of a hybrid's correction to the bands, 3 runs: 1 s each on 4 vCPUs (Intel Xeon), summing to 3 s.", "HSE06+SOC single point with band energies, 3 runs (56 atoms, 6 k-points, light settings): from 2.1 min (bands at 9 k-points) to 3.2 min (bands at 7 k-points) on 32 vCPUs, summing to 8.6 min.", "r²SCAN+SOC single point with band energies, 3 runs (56 atoms, 20 k-points): from 77 s to 3.4 min (both of those: bands at 55 k-points) on 16 vCPUs (Intel Xeon), summing to 6.0 min.", "BoltzTraP2, band interpolation and Boltzmann transport, 3 runs (56 atoms, 10 bands): from 12 s (115 irreducible k-points) to 16 s (224 irreducible k-points) on 4 vCPUs (AMD EPYC), summing to 41 s.", "BoltzTraP2, band interpolation and search for valleys (56 atoms, 10 bands, 66 irreducible k-points): 4 s on 4 vCPUs (AMD EPYC).", "Together these used 7.7 vCPU-hours."]}}